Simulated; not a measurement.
{"formula": "Na3BeAlSi2O8", "space_group": "P2_12_12", "property": "Raman spectrum", "method": {"name": "harmonic modes at Γ, from force constants, Born charges and Raman tensors by perturbation theory in r²SCAN, with Placzek's formula for a powder's areas at 532 nm and 300 K, off resonance", "program": "The DFT code, with our own scripts for the modes, their symmetries and their areas", "known_error": "In our tests on 40 insulators, half of 110 measured Raman lines were met within 1.4%, and nine in ten within 7%; the line of largest area was the one that is measured strongest in 8 of 10 crystals (whose spectra we took from memory), and no efficiency was set against a measured one."}, "notes": ["Strongest means of largest area. Widths aren't calculated, and a narrow line may stand taller.", "Only a few kinds of bond are examined in naming a mode's motion, so it may also stretch others.", "The remaining notes are on the crystal's structure and ground state.", "The gap in r²SCAN is typically 20 to 30% too narrow, by our tests."], "caution": "Some of these results are doubtful; see the notes after them.", "structure": {"cell": {"a": 6.843, "b": 7.173, "c": 7.282}, "sites": [["Na", "2a", 0, 0, 0.0332], ["Na", "4c", 0.2488, 0.213, 0.6765], ["Be", "2a", 0, 0, 0.4319], ["Al", "2b", 0, 0.5, 0.9648], ["Si", "4c", 0.2359, 0.8025, 0.7402], ["O", "4c", 0.0438, 0.6975, 0.8291], ["O", "4c", 0.0822, 0.1638, 0.2928], ["O", "4c", 0.174, 0.914, 0.5573], ["O", "4c", 0.2036, 0.4607, 0.1048]], "relaxed_in": "r²SCAN", "starting_structure": "a calculated one from the Materials Project"}, "values": {"lines_allowed_by_symmetry": 87, "strongest_line_cm-1": 955, "strongest_line_percent_of_area": 13, "strongest_line_efficiency_1e-9_per_cm_per_sr": 6.7, "total_efficiency_1e-9_per_cm_per_sr": 50, "lines": [{"frequency_cm-1": 99, "symmetry": "B2", "area_percent_of_strongest": 3, "kinetic_energy_and_motion": "O 53%, Na 35%"}, {"frequency_cm-1": 99, "symmetry": "B3", "area_percent_of_strongest": 3, "kinetic_energy_and_motion": "Na 64%, O 33%"}, {"frequency_cm-1": 110, "symmetry": "B3", "area_percent_of_strongest": 1, "kinetic_energy_and_motion": "O 82%"}, {"frequency_cm-1": 114, "symmetry": "A", "area_percent_of_strongest": 45, "kinetic_energy_and_motion": "O 67%"}, {"frequency_cm-1": 116, "symmetry": "B1", "area_percent_of_strongest": 2, "kinetic_energy_and_motion": "Na 54%, O 36%"}, {"frequency_cm-1": 118, "symmetry": "B2", "area_percent_of_strongest": 3, "kinetic_energy_and_motion": "O 52%, Na 35%"}, {"frequency_cm-1": 137, "symmetry": "A", "area_percent_of_strongest": 16, "kinetic_energy_and_motion": "Na 89%"}, {"frequency_cm-1": 139, "symmetry": "B2", "area_percent_of_strongest": "<1", "kinetic_energy_and_motion": "O 53%, Na 35%"}, {"frequency_cm-1": 145, "symmetry": "B3", "area_percent_of_strongest": 19, "kinetic_energy_and_motion": "Na 49%, O 36%"}, {"frequency_cm-1": 152, "symmetry": "B2", "area_percent_of_strongest": 2, "kinetic_energy_and_motion": "Na 73%, O 20%"}, {"frequency_cm-1": 169, "symmetry": "B3", "area_percent_of_strongest": "<1", "kinetic_energy_and_motion": "Na 91%"}, {"frequency_cm-1": 172, "symmetry": "A", "area_percent_of_strongest": 13, "kinetic_energy_and_motion": "Na 89%"}, {"frequency_cm-1": 174, "symmetry": "B1", "area_percent_of_strongest": "<1", "kinetic_energy_and_motion": "Na 79%"}, {"frequency_cm-1": 181, "symmetry": "B2", "area_percent_of_strongest": 3, "kinetic_energy_and_motion": "Na 70%, O 22%"}, {"frequency_cm-1": 186, "symmetry": "B3", "area_percent_of_strongest": 5, "kinetic_energy_and_motion": "Na 43%, O 42%"}, {"frequency_cm-1": 191, "symmetry": "B2", "area_percent_of_strongest": 1, "kinetic_energy_and_motion": "Na 74%, O 21%"}, {"frequency_cm-1": 203, "symmetry": "B3", "area_percent_of_strongest": 1, "kinetic_energy_and_motion": "Na 58%, O 34%"}, {"frequency_cm-1": 205, "symmetry": "B1", "area_percent_of_strongest": "<1", "kinetic_energy_and_motion": "Na 52%, O 42%"}, {"frequency_cm-1": 208, "symmetry": "A", "area_percent_of_strongest": 5, "kinetic_energy_and_motion": "Na 56%, O 31%"}, {"frequency_cm-1": 214, "symmetry": "B1", "area_percent_of_strongest": "<1", "kinetic_energy_and_motion": "O 46%, Na 43%"}, {"frequency_cm-1": 222, "symmetry": "A", "area_percent_of_strongest": 9, "kinetic_energy_and_motion": "Na 87%"}, {"frequency_cm-1": 225, "symmetry": "B3", "area_percent_of_strongest": 2, "kinetic_energy_and_motion": "Na 42%, O 39%"}, {"frequency_cm-1": 238, "symmetry": "B1", "area_percent_of_strongest": "<1", "kinetic_energy_and_motion": "O 54%, Na 39%"}, {"frequency_cm-1": 242, "symmetry": "B2", "area_percent_of_strongest": "<1", "kinetic_energy_and_motion": "O 50%, Na 46%"}, {"frequency_cm-1": 243, "symmetry": "A", "area_percent_of_strongest": 19, "kinetic_energy_and_motion": "O 74%"}, {"frequency_cm-1": 257, "symmetry": "B3", "area_percent_of_strongest": "<1", "kinetic_energy_and_motion": "Na 56%, O 36%"}, {"frequency_cm-1": 266, "symmetry": "B1", "area_percent_of_strongest": "<1", "kinetic_energy_and_motion": "Na 52%, O 40%"}, {"frequency_cm-1": 270, "symmetry": "A", "area_percent_of_strongest": 44, "kinetic_energy_and_motion": "O 46%, Na 22%, Al 17%"}, {"frequency_cm-1": 274, "symmetry": "B2", "area_percent_of_strongest": "<1", "kinetic_energy_and_motion": "Na 61%, O 28%"}, {"frequency_cm-1": 288, "symmetry": "B1", "area_percent_of_strongest": "<1", "kinetic_energy_and_motion": "O 67%, Na 21%"}, {"frequency_cm-1": 295, "symmetry": "B2", "area_percent_of_strongest": "<1", "kinetic_energy_and_motion": "O 58%, Si 24%"}, {"frequency_cm-1": 299, "symmetry": "B3", "area_percent_of_strongest": "<1", "kinetic_energy_and_motion": "O 66%, Na 19%"}, {"frequency_cm-1": 299, "symmetry": "A", "area_percent_of_strongest": 63, "kinetic_energy_and_motion": "O 68%, Si 24%"}, {"frequency_cm-1": 306, "symmetry": "B3", "area_percent_of_strongest": "<1", "kinetic_energy_and_motion": "O 53%, Na 33%"}, {"frequency_cm-1": 320, "symmetry": "A", "area_percent_of_strongest": 7, "kinetic_energy_and_motion": "O 82%, Si 15%"}, {"frequency_cm-1": 320, "symmetry": "B1", "area_percent_of_strongest": "<1", "kinetic_energy_and_motion": "O 64%, Na 26%"}, {"frequency_cm-1": 332, "symmetry": "B2", "area_percent_of_strongest": 2, "kinetic_energy_and_motion": "O 56%, Na 20%, Al 18%"}, {"frequency_cm-1": 349, "symmetry": "B3", "area_percent_of_strongest": "<1", "kinetic_energy_and_motion": "O 64%, Al 26%"}, {"frequency_cm-1": 350, "symmetry": "A", "area_percent_of_strongest": 3, "kinetic_energy_and_motion": "O 58%, Na 20%"}, {"frequency_cm-1": 351, "symmetry": "B1", "area_percent_of_strongest": 1, "kinetic_energy_and_motion": "O 70%, Si 23%"}, {"frequency_cm-1": 357, "symmetry": "B2", "area_percent_of_strongest": 4, "kinetic_energy_and_motion": "O 86%"}, {"frequency_cm-1": 375, "symmetry": "B3", "area_percent_of_strongest": "<1", "kinetic_energy_and_motion": "O 68%, Si 18%"}, {"frequency_cm-1": 379, "symmetry": "B2", "area_percent_of_strongest": 3, "kinetic_energy_and_motion": "O 72%, Al 16%"}, {"frequency_cm-1": 393, "symmetry": "B2", "area_percent_of_strongest": "<1", "kinetic_energy_and_motion": "O 59%, Al 22%"}, {"frequency_cm-1": 393, "symmetry": "A", "area_percent_of_strongest": 13, "kinetic_energy_and_motion": "O 81%"}, {"frequency_cm-1": 409, "symmetry": "B1", "area_percent_of_strongest": "<1", "kinetic_energy_and_motion": "O 93%"}, {"frequency_cm-1": 412, "symmetry": "A", "area_percent_of_strongest": 29, "kinetic_energy_and_motion": "O 92%"}, {"frequency_cm-1": 418, "symmetry": "B3", "area_percent_of_strongest": "<1", "kinetic_energy_and_motion": "O 67%"}, {"frequency_cm-1": 441, "symmetry": "B2", "area_percent_of_strongest": "<1", "kinetic_energy_and_motion": "O 74%, Si 16%"}, {"frequency_cm-1": 441, "symmetry": "B3", "area_percent_of_strongest": 2, "kinetic_energy_and_motion": "O 73%, Si 16%"}, {"frequency_cm-1": 454, "symmetry": "B1", "area_percent_of_strongest": 2, "kinetic_energy_and_motion": "O 79%"}, {"frequency_cm-1": 467, "symmetry": "A", "area_percent_of_strongest": 47, "kinetic_energy_and_motion": "O 77%"}, {"frequency_cm-1": 472, "symmetry": "A", "area_percent_of_strongest": 33, "kinetic_energy_and_motion": "O 87%"}, {"frequency_cm-1": 487, "symmetry": "B1", "area_percent_of_strongest": 2, "kinetic_energy_and_motion": "O 71%, Al 20%"}, {"frequency_cm-1": 510, "symmetry": "B2", "area_percent_of_strongest": 5, "kinetic_energy_and_motion": "O 67%, Si 23%"}, {"frequency_cm-1": 525, "symmetry": "B3", "area_percent_of_strongest": 5, "kinetic_energy_and_motion": "O 72%, Si 18%"}, {"frequency_cm-1": 550, "symmetry": "B1", "area_percent_of_strongest": 2, "kinetic_energy_and_motion": "O 58%, Si 37%"}, {"frequency_cm-1": 571, "symmetry": "B1", "area_percent_of_strongest": "<1", "kinetic_energy_and_motion": "O 59%, Si 39%"}, {"frequency_cm-1": 598, "symmetry": "B2", "area_percent_of_strongest": "<1", "kinetic_energy_and_motion": "O 32%, Be 32%, Al 28%"}, {"frequency_cm-1": 609, "symmetry": "A", "area_percent_of_strongest": 71, "kinetic_energy_and_motion": "O 66%, Si 32%"}, {"frequency_cm-1": 617, "symmetry": "B3", "area_percent_of_strongest": "<1", "kinetic_energy_and_motion": "O 37%, Al 29%, Be 25%"}, {"frequency_cm-1": 643, "symmetry": "B1", "area_percent_of_strongest": 2, "kinetic_energy_and_motion": "O 52%, Be 21%"}, {"frequency_cm-1": 677, "symmetry": "B3", "area_percent_of_strongest": 4, "kinetic_energy_and_motion": "Al 30%, Si 26%, O 23%"}, {"frequency_cm-1": 682, "symmetry": "A", "area_percent_of_strongest": 5, "kinetic_energy_and_motion": "Al 39%, Si 33%, O 25%"}, {"frequency_cm-1": 694, "symmetry": "B2", "area_percent_of_strongest": 2, "kinetic_energy_and_motion": "Al 39%, O 30%, Si 26%"}, {"frequency_cm-1": 727, "symmetry": "B2", "area_percent_of_strongest": "<1", "kinetic_energy_and_motion": "Be 55%, O 24%; stretches Be–O"}, {"frequency_cm-1": 730, "symmetry": "B3", "area_percent_of_strongest": "<1", "kinetic_energy_and_motion": "Be 37%, O 30%, Al 18%"}, {"frequency_cm-1": 731, "symmetry": "B1", "area_percent_of_strongest": "<1", "kinetic_energy_and_motion": "Be 55%, O 22%; stretches Be–O"}, {"frequency_cm-1": 744, "symmetry": "A", "area_percent_of_strongest": 9, "kinetic_energy_and_motion": "Be 70%, O 22%; stretches Be–O"}, {"frequency_cm-1": 748, "symmetry": "B3", "area_percent_of_strongest": "<1", "kinetic_energy_and_motion": "Be 70%, O 17%; stretches Be–O"}, {"frequency_cm-1": 756, "symmetry": "B2", "area_percent_of_strongest": "<1", "kinetic_energy_and_motion": "Be 62%, O 20%; stretches Be–O"}, {"frequency_cm-1": 901, "symmetry": "A", "area_percent_of_strongest": 16, "kinetic_energy_and_motion": "O 72%, Si 23%; stretches Si–O"}, {"frequency_cm-1": 904, "symmetry": "B3", "area_percent_of_strongest": 2, "kinetic_energy_and_motion": "O 73%, Si 23%; stretches Si–O"}, {"frequency_cm-1": 908, "symmetry": "B2", "area_percent_of_strongest": 2, "kinetic_energy_and_motion": "O 73%, Si 24%; stretches Si–O"}, {"frequency_cm-1": 945, "symmetry": "B2", "area_percent_of_strongest": "<1", "kinetic_energy_and_motion": "O 64%, Si 35%; stretches Si–O"}, {"frequency_cm-1": 947, "symmetry": "B1", "area_percent_of_strongest": 3, "kinetic_energy_and_motion": "O 68%, Si 30%; stretches Si–O"}, {"frequency_cm-1": 949, "symmetry": "B3", "area_percent_of_strongest": 6, "kinetic_energy_and_motion": "O 67%, Si 31%; stretches Si–O"}, {"frequency_cm-1": 955, "symmetry": "A", "area_percent_of_strongest": 100, "kinetic_energy_and_motion": "O 99%; stretches Si–O"}, {"frequency_cm-1": 964, "symmetry": "B3", "area_percent_of_strongest": 7, "kinetic_energy_and_motion": "O 67%, Si 27%; stretches Si–O"}, {"frequency_cm-1": 978, "symmetry": "B2", "area_percent_of_strongest": 3, "kinetic_energy_and_motion": "O 78%; stretches Si–O"}, {"frequency_cm-1": 992, "symmetry": "B1", "area_percent_of_strongest": 2, "kinetic_energy_and_motion": "O 82%; stretches Si–O and Be–O"}, {"frequency_cm-1": 993, "symmetry": "A", "area_percent_of_strongest": 10, "kinetic_energy_and_motion": "O 59%, Si 41%; stretches Si–O"}, {"frequency_cm-1": 995, "symmetry": "B2", "area_percent_of_strongest": 1, "kinetic_energy_and_motion": "O 64%, Si 34%; stretches Si–O"}, {"frequency_cm-1": 998, "symmetry": "B1", "area_percent_of_strongest": 4, "kinetic_energy_and_motion": "O 72%, Si 27%; stretches Si–O"}, {"frequency_cm-1": 999, "symmetry": "B3", "area_percent_of_strongest": 4, "kinetic_energy_and_motion": "O 74%, Si 16%; stretches Si–O"}, {"frequency_cm-1": 1051, "symmetry": "A", "area_percent_of_strongest": 71, "kinetic_energy_and_motion": "O 69%, Si 31%; stretches Si–O"}, {"frequency_cm-1": 1098, "symmetry": "B1", "area_percent_of_strongest": 2, "kinetic_energy_and_motion": "O 64%, Si 35%; stretches Si–O"}], "optical_modes_by_where_symmetry_allows_them": {"Raman": "21A", "Raman and infrared": "20B1 + 23B2 + 23B3"}, "mean_electronic_permittivity": 2.39}, "ground_state": {"method": "r²SCAN", "program": "dft", "energy_above_hull_meV_per_atom": 0, "magnetic_order": "none"}, "notes_on_the_results": {"notes": ["The line at 609 cm⁻¹ is 71% as strong as the strongest, so the calculation's error could make them change places.", "In the vibration at 955 cm⁻¹, with the largest move of an atom taken as 0.1 Å, the first-order changes of length include +0.05 to +0.10 Å for Si–O (1.61 to 1.65 Å long, and changing most at 1.65), −0.09 to −0.04 Å for Be–O (1.62 to 1.65 Å long, and changing most at 1.62), −0.09 Å for Al–O (1.75 Å long) and −0.02 to +0.02 Å for Na–O (2.28 to 2.65 Å long, and changing most at 2.46).", "For the three strongest lines, the sites with at least 15% of the kinetic energy are: O1 (33%), O4 (33%) and O3 (21%) in the A line at 955 cm⁻¹; Si (32%) and O4 (27%) in the A line at 609 cm⁻¹; Si (31%), O3 (25%) and O2 (24%) in the A line at 1051 cm⁻¹. An element's sites are numbered in the structure's order.", "Polar modes are given at their transverse frequencies, with only the Raman area that is scattered within about 15 cm⁻¹ of those. Their longitudinal and oblique waves scatter at other frequencies, up to 1121 cm⁻¹, and are left out of the lines, the total and the shares.", "A separate calculation of its harmonic spectrum, by frozen waves, found no imaginary mode at its own wavevectors."]}, "run_times": {"this_property": ["r²SCAN DFPT Γ-point phonons, permittivity and Born charges with their ground state (30 atoms, 36 k-points, further k-points of its own for the field's response): 85 s on 16 vCPUs (AMD EPYC).", "r²SCAN DFPT Raman tensors and χ⁽²⁾ with their ground state (30 atoms, 3×3×3 k-mesh, further k-points of its own for the field's response): 57 s on 16 vCPUs (AMD EPYC).", "Together these used 38 vCPU-minutes."]}}